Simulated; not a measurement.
{"formula": "CeGaBr", "space_group": "P-3m1", "property": "a calculation that gave no result", "of": {"calculation": "an absorption spectrum", "settings": {"gap": "HSE06", "wavelength": 589, "thickness": 500}}, "method": {"name": "an absorption spectrum, for the crystal as relaxed in r²SCAN+rVV10", "program": "dft"}, "notes": ["The remaining notes are on the crystal's structure and ground state.", "r²SCAN leaves the 4f electron of trivalent Ce at the Fermi level, which can make an insulator a metal. A partly filled 4f shell has several states in r²SCAN, and a calculation can end in one that is up to 0.1 eV per atom above the lowest.", "Beside the open 4f shell of trivalent Ce, Eu or Yb, the gap in r²SCAN+rVV10 usually opens at the 4f levels, and was 4 to 8 times too narrow in our tests on five oxides.", "r²SCAN+rVV10 can choose the wrong magnetic order, or give one to a crystal that really has none."], "caution": "The crystal's structure or ground state is in some doubt; see the notes after the results.", "structure": {"cell": {"a": 4.241, "c": 10.931}, "sites": [["Ce", "2c", 0, 0, 0.195], ["Ga", "2d", "1/3", "2/3", 0.0287], ["Br", "2d", "1/3", "2/3", 0.6386]], "relaxed_in": "r²SCAN+rVV10", "starting_structure": "a calculated one from the Open Quantum Materials Database"}, "ground_state": {"method": "r²SCAN+rVV10", "program": "dft", "energy_above_hull_meV_per_atom": 0, "magnetic_order": "antiferromagnetic", "kind_of_order_is_decided_in_this_method": false}, "notes_on_the_results": {"notes": ["The electrons settled in another state when the spectrum was calculated.", "The remaining notes are on the crystal's structure and ground state.", "The magnetic order is undecided, since the states that were compared may fill their orbitals differently."]}, "run_times": {"this_calculation": ["r²SCAN+rVV10 single point with independent-particle optics (12 atoms, 120 k-points, 109 empty bands, k·p interpolation between the k-points, spin-polarised): 22 min on 16 vCPUs (Intel Xeon)."]}}